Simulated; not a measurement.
{"formula": "BaNiAuP", "space_group": "P4/nmm", "property": "optical response and colour of a metal", "method": {"name": "r²SCAN", "program": "dft", "known_error": "In our tests on 21 metals, its reflectance near 633 nm missed the measured one by 4 percentage points in the median, but by 19 to 28 in copper, TiN and AuAl₂, and in an earlier test by 38 in VN."}, "notes": ["The spectrum is that of independent particles, without local fields or spin–orbit coupling. The free electrons' damping isn't calculated, but taken as 0.1 eV. The transitions between bands are smeared by 0.1 eV, and their lifetimes, which would smooth peaks and dips, are left out.", "A reflectance is a flat surface's at normal incidence, and the colour is that of its mirror reflection in daylight. They and ε are means over polarisations. The film is free-standing and has that mean ε, and the sunlight is AM1.5G. The sphere is far smaller than the wavelength, and a value for a range is a mean over photon energy.", "r²SCAN puts the filled d bands of Au too high, so any transitions from them begin too low, in a true metal by some tenths of an eV.", "The lowest plasmon is taken as the first energy at which ε₁ rises through zero with an ε₂ under 2, or under 5 if that zero is sharp. The strongest peak of energy loss can lie far higher. Over 8 eV ε₁ often grazes zero, so the plasmon can be many eV wide, and another zero could have counted. Its energy hasn't been tested against measurement."], "values": {"unscreened_plasma_energy_of_free_electrons_eV": 4.49, "least_unscreened_plasma_energy_over_polarisations_eV": 1.57, "polarisation_of_plasmon_and_onset": "across c", "lowest_plasmon_eV": 10.97, "interband_onset_eV": null, "reflectance_percent": {"450 nm": 40, "550 nm": 44, "633 nm": 46, "650 nm": 47}, "permittivity_at_633_nm": {"ε1": -1.5, "ε2": 8.9}, "interband_ε2": {"0.5 eV": 49, "0.75 eV": 33, "1 eV": 13, "1.25 eV": 13, "1.5 eV": 12, "2 eV": 8.9, "3 eV": 5.7, "5 eV": 6.1}, "plasmonic_quality_−ε1/ε2_at_633_nm": 0.17, "colour_CIELAB": {"L*": 72, "a*": -1, "b*": 4, "C*": 4}, "sunlight_absorbed_by_an_opaque_piece_percent": 46, "daylight_through_a_10_nm_film_percent": 44, "width_of_hyperbolic_range_eV": 0.17, "absorption_of_a_small_sphere_in_water_um2_per_um3": {"400 to 700 nm": 26, "700 to 1350 nm": 7.0}, "mean_interband_ε2_from_800_to_2500_nm": 22}, "structure": {"origin_choice": 2, "cell": {"a": 3.915, "c": 11.325}, "sites": [["Ba", "2c", 0.25, 0.25, 0.2514], ["Ni", "2a", 0.75, 0.25, 0], ["Au", "2b", 0.75, 0.25, 0.5], ["P", "2c", 0.25, 0.25, 0.9016]], "relaxed_in": "r²SCAN", "starting_structure": "a calculated one from the Alexandria database"}, "ground_state": {"method": "r²SCAN", "program": "dft", "energy_above_hull_meV_per_atom": 84, "magnetic_order": "none"}, "notes_on_the_results": {"notes": ["The free electrons' plasma energy is 4.49 eV (5.4 across c and 1.6 along c). The plasmon is given for light polarised across c, where the crystal conducts best. That polarisation's ε₁ first rises through zero at 3.63 eV, but with an ε₂ of 4.2 that is too damped to count as a plasmon. With such a loss a zero counts only if its width is under a fifth of its energy, and this one's width is 0.87 eV. The lowest zero that is sharp, or has little loss, is the plasmon at 10.97 eV.", "Up to 8 eV, the mean ε₂ of the transitions between bands has a local peak of 6.5 at 4.5 eV. For light polarised across c, the ε₂ of the transitions between bands is already over 1 at 0.3 eV, the lowest energy that is looked at, so no onset is given. A clear window, in which it stays under 1 just above the plasmon, is looked for only where the plasmon lies under 5 eV.", "At 633 nm, by axis, ε is −4.2 + 9.6i across c and 4.0 + 7.5i along c. Depending on the polarisation, it reflects 53% across c and 31% along c, a contrast of 22 points.", "Between 0.5 and 5 eV, a small sphere of it in water absorbs with its most prominent peak at 3.48 eV, where its cross-section for each volume is 51 μm² per μm³ and ε is −1.6 + 4.6i for the polarisation that absorbs most. The sphere's plasmon needs ε₁ near −3.5 and a small ε₂.", "From 0.93 eV to 1.10 eV the crystal is hyperbolic: ε₁ is negative for one polarisation and positive for another, and in both larger in size than ε₂. The loss matters least at 1.00 eV, where ε is −40 + 19i across c and 11 + 8.3i along c. Its lower end is set by the positive ε₁, and just beyond it ε is 7.9 + 8.2i along c. Its upper end is set by the positive ε₁, and just beyond it ε is 13 + 13i along c."]}, "run_times": {"this_property": ["r²SCAN single point with independent-particle optics (8 atoms, 384 k-points, 192-point k-mesh for the optics, 124 bands, k·p interpolation between the k-points): 54 s on 4 vCPUs (Intel Xeon)."]}}